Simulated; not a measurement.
{"formula": "Li3InAs2", "space_group": "Ibam", "property": "refractive index and optical absorption", "method": {"name": "r²SCAN by independent particles, moved to HSE06's gap, without excitons, local fields, phonons or spin–orbit coupling", "program": "dft", "known_error": "In our tests on 54 crystals with direct gaps over 1.2 eV, it missed the refractive index measured below the gap by 3% on average, while Abbe numbers were about a quarter too high, and absorption near the edge was often only half the measured."}, "notes": ["Coordinates of k are in the reciprocal axes of the conventional cell."], "caution": "Some of these results are doubtful; see the notes after them.", "values": {"refractive_index_at_long_wavelengths": 3.07, "electronic_permittivity": 9.42, "refractive_index_at_589_nm": 3.94, "refractive_index_at_589_nm_by_polarisation": {"along a": 3.86, "along b": 3.57, "along c": 4.35}, "birefringence_at_long_wavelengths": 0.291, "birefringence_at_589_nm": 0.776, "abbe_number": null, "onset_of_direct_absorption_at_1_per_μm_eV": 1.75, "onset_above_band_gap_eV": 0.89, "onset_of_direct_absorption_at_10_per_μm_eV": 2.21, "direct_absorption_at_589_nm_per_μm": 4.6, "efficiency_of_an_ideal_solar_cell_0.5_μm_thick_by_direct_absorption_percent": 10.8}, "structure": {"cell": {"a": 5.575, "b": 13.31, "c": 6.476}, "sites": [["Li", "4a", 0, 0, 0.25], ["Li", "8j", 0.2588, 0.3161, 0], ["In", "4b", 0.5, 0, 0.25], ["As", "8j", 0.2467, 0.1213, 0]], "relaxed_in": "r²SCAN", "starting_structure": "a calculated one from the Open Quantum Materials Database"}, "ground_state": {"method": "r²SCAN", "program": "dft", "energy_above_hull_meV_per_atom": 58, "magnetic_order": "none"}, "notes_on_the_results": {"notes": ["Every transition is moved up by 0.23 eV, which makes the least direct gap 1.22 eV, as in HSE06. The band gap in HSE06 is 0.86 eV, and without phonons nothing is absorbed between the two.", "The transition across r²SCAN's least direct gap, at the zone-boundary point k = (0, 1, 0), is forbidden or nearly so: its Kane energy 2|p|²/m is under 0.01 eV. The first transition at that point whose mean Kane energy is 1 eV or more lies 1.42 eV higher.", "Direct absorption that is under 1 per μm, but can still matter in a thick piece, begins at the least direct gap of 1.22 eV.", "Some polarisation reaches 1 per μm at 1.72 eV, and at 1.96 eV all of them do, a spread of 0.24 eV. By axis, it is first reached at 1.73 eV along a, 1.96 eV along b and 1.72 eV along c.", "Up to 8 eV, the mean ε₂, smoothed by 0.1 eV, has a peak of 14 at 4.3 eV.", "Light of 589 nm lies above the direct gap, so the index there is the real part of a complex one, which we haven't tested and which can change fast with the wavelength. The mean index rises by 0.1837 from 656 to 486 nm, for an Abbe number of 16.1, which doesn't count, since the crystal absorbs at or near those wavelengths.", "Sunlight (AM1.5G) offers 52.1 mA/cm² above the band gap of 0.86 eV, of which a film 500 nm thick on a mirror, with no reflection at its front, absorbs 21.2 by direct transitions. With only the radiative loss of a perfect absorber with that gap, a film's efficiency would be 10.8%. With so indirect a gap a real film also absorbs with a phonon's help, as silicon does, and could be far more efficient.", "Spin–orbit coupling, which is left out, narrows the band gap by 0.09 eV, and may move the onsets by as much.", "The onsets share the error of HSE06's gap. In our tests on 27 semiconductors to which it gave under 1 eV, HSE06 missed the measured gap by 0.2 eV on average.", "The remaining notes are on the crystal's structure and ground state.", "At its size, the gap in r²SCAN is typically 20 to 40% too narrow, by our tests, and can be under half the real one."]}, "run_times": {"this_property": ["HSE06 single point with band energies (12 atoms, 75 k-points, bands at 1 k-point): 23 s on 16 vCPUs (Intel Xeon).", "r²SCAN single point with independent-particle optics (12 atoms, 128 k-points, 99 bands, k·p interpolation between the k-points): 86 s on 4 vCPUs (Intel Xeon).", "r²SCAN single point with independent-particle optics (12 atoms, 128 k-points, 1 k-point for the optics, 18 empty bands): 22 s on 4 vCPUs (Intel Xeon).", "Together these used 13 vCPU-minutes."]}}